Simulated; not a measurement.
{"formula": "Co2FeO4", "space_group": "P4_122", "property": "electric field gradients and quadrupole couplings", "method": {"name": "r²SCAN+U (U = 2.3 eV on Co and 2.5 eV on Fe)", "program": "dft", "known_error": "In our tests on 74 crystals, none a known magnet or with a U, 83 quadrupole couplings lay typically 10% from the measured ones, but small ones can be far off, and in four salts with nearly degenerate d orbitals Fe's Mössbauer splittings were mostly 1.6 to 3 times too large."}, "notes": ["The gradients are for atoms at rest. Vzz is the tensor's principal value of largest size. A coupling is the size of eQVzz/h, for the isotope's tabulated quadrupole moment Q (Stone, IAEA, INDC(NDS)-0833, 2021). A site's number counts its element's sites in the structure's order.", "The gradients are those of the magnetic state, whose order, uneven filling of the orbitals or slight distortion can give a site a gradient or an asymmetry that the structure's symmetry forbids. Where it makes a site's atoms differ, the largest is given. An NQR line leaves out the hyperfine field of that order, which would split it.", "The remaining notes are on the crystal's structure and ground state.", "In our tests on oxides, the gap in r²SCAN with a U missed measured ones by 0.5 eV on average, and was about as often too wide as too narrow.", "r²SCAN+U can choose the wrong magnetic order, or give one to a crystal that really has none."], "caution": "Some of these results are doubtful; see the notes after them.", "values": {"sites": {"Co1": {"Vzz_1e21_V_per_m2": 0.54, "asymmetry": 0.36, "Vzz_axis": "at 42° to its shortest bond (to O)", "isotope": "59Co", "quadrupole_coupling_size_MHz": 5.47, "highest_NQR_line_MHz": 1.16}, "Co2": {"Vzz_1e21_V_per_m2": -1.54, "asymmetry": 0.99, "isotope": "59Co", "quadrupole_coupling_size_MHz": 15.7, "highest_NQR_line_MHz": 3.0}, "Fe": {"Vzz_1e21_V_per_m2": -2.75, "asymmetry": 0.35}, "O1": {"Vzz_1e21_V_per_m2": -4.05, "asymmetry": 0.12, "isotope": "17O", "quadrupole_coupling_size_MHz": 2.51, "highest_NQR_line_MHz": 0.75}, "O2": {"Vzz_1e21_V_per_m2": 3.74, "asymmetry": 0.57, "isotope": "17O", "quadrupole_coupling_size_MHz": 2.31, "highest_NQR_line_MHz": 0.657}}}, "structure": {"cell": {"a": 5.852, "c": 8.244}, "sites": [["Co", "4a", 0, 0.2435, 0], ["Co", "4c", 0.2477, 0.2477, 0.375], ["Fe", "4b", 0.5, 0.2423, 0], ["O", "8d", 0.0198, 0.2392, 0.7671], ["O", "8d", 0.2405, 0.4717, 0.9946]], "relaxed_in": "r²SCAN+U (U = 2.3 eV on Co and 2.5 eV on Fe)", "starting_structure": "a calculated one from the Open Quantum Materials Database"}, "ground_state": {"method": "r²SCAN+U", "program": "dft", "energy_above_hull_meV_per_atom": 18, "magnetic_order": "ferrimagnetic"}, "notes_on_the_results": {"notes": ["By Löwdin's projections, Co1's d orbitals hold 7.27 electrons, and dxy + dx²−y² − (dxz + dyz)/2 − dz² is +0.05, with z along the axis of Vzz; Co2's d orbitals hold 7.24 electrons, and dxy + dx²−y² − (dxz + dyz)/2 − dz² is −0.06, with z along the axis of Vzz. These counts move charge from anions to cations, so they compare only between sites with like neighbours, and to about 0.03 electron. A positive imbalance makes Vzz more positive, but uneven p orbitals, which aren't counted, often outweigh it.", "Where the asymmetry is near 1, Vzz's sign and axis say little.", "The remaining notes are on the crystal's structure and ground state.", "The electrons with a U may settle in several states, and this is the lowest that a search found in this cell.", "In r²SCAN+U, the closest state found with a higher spin on some of its Co lies 478 meV per such Co above the ground state. The balance between spin states depends strongly on the U, so the real crystal may be in another.", "Its low-spin Co has almost no moment, but its two spins fill different mixtures of the d orbitals. This method can give that near a spin crossover, and it may not be real.", "Its competing phases had fewer starts in their searches, so one with Co may have a lower state too, which would raise the energy above the hull."]}, "run_times": {"this_property": ["r²SCAN+U single point with electric field gradients (28 atoms, 150 k-points, spin-polarised): 6.6 min on 16 vCPUs (Intel Xeon).", "r²SCAN+U single point (28 atoms, 150 k-points, spin-polarised): 14 min on 16 vCPUs (Intel Xeon).", "Together these used 5.6 vCPU-hours."]}}